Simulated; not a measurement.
{"material": "amorphous C₆₉H₃₁ at 1.960 g/cm³", "family": "covalent amorphous films", "design": {"base": "C", "second": "H", "second_percent": 31, "third": null, "third_percent": 0, "fourth": null, "fourth_percent": 0, "packing": 71}, "nominal_atomic_percent": {"C": 69.0, "H": 31.0}, "method": "Learned potentials (NEPs) cooled 6 melts of about 129 atoms (starting temperature 4000 K) at 8.8 to 140 K/ps, at the design's density. Of several coolings of each, the amorphous one of lowest energy was annealed by the learned potential PET-MAD. The amorphous ones were 6 from NEP89. r²SCAN+rVV10 then relaxed each glass's atoms at 0 K. Springs hindered gas molecules from forming while it was hot, and where there is Si they also hinder any O from bonding to C or H. The density is an input. So fast a quench leaves far more dangling bonds than a real film has, and the composition may really crystallise or unmix. VASP then calculated the cells in r²SCAN+rVV10 at one k-point, without spin. A cell counts as relaxed if no force is over 0.15 eV/Å. A learned potential proposes how the ions follow a strain or a field, and directions in which it slides are pinned. That can leave one cell's modulus a fifth too high. The moduli are Voigt's averages, an upper bound. Neighbours are counted within 0.4 Å of the sum of their covalent radii but not across four-membered rings, and their means are over the atoms other than hydrogen. The mean bond length averages each kind of bond's median, and leaves out bonds to hydrogen. The formation energy is from the elements' crystals and molecules, whose runs had their own cutoff and k-meshes, with no correction. The electrons' responses are plain r²SCAN's. The spectrum is of independent electrons on a finer mesh, with the empty bands raised by HSE06's shift. The index is at 633 nm, from ε∞ in a finite field, with that spectrum's dispersion. A defect's absorption can pull a cell's index below √ε∞.", "check_against_measurements": {"summary": "Against measurements on deposited films, at their measured densities, this method's mean error, and its root-mean-square error in a change, were: Young's modulus 15% high and 31% (9 cases, and 4 with no value); index 31% high and 76% (10 cases, and 7 with no value); dielectric constant κ 4% low and 23% (13 cases, and 1 with no value). Over amorphous materials of all sorts, they were 1% high and 2% for 50 bond lengths, and 1% high and 13% for 53 coordination numbers. The index did no better than predicting no change. No formation energy or thermal conductivity was compared.", "properties": {"Young's modulus": {"bar": "missed, with an error in a change of 31%, against a bar of 22% and 143% for predicting no change", "least_change_taken_as_resolved": "37%"}, "dielectric constant κ": {"bar": "missed, with an error in a change of 23%, against a bar of 15% and 40% for predicting no change", "least_change_taken_as_resolved": "27%"}, "mean bond length": {"bar": "missed, with an error in a change of 2.7% among films, against a bar of 2% and 22% for predicting no change", "least_change_taken_as_resolved": "4%"}, "mean coordination number": {"bar": "missed, with an error in a change of 13% (15% among films), against a bar of 10% and 69% for predicting no change", "least_change_taken_as_resolved": "17%"}}, "failed": {"refractive index": "an error in a change of 76%, against a bar of 3.5% and 18% for predicting no change"}}, "density_g_per_cm3": {"mean": 1.96, "standard_error": 0.0, "cells": 6}, "youngs_modulus_gpa": {"mean": 176.992, "standard_error": 6.774, "cells": 6}, "mean_coordination": {"mean": 3.27, "standard_error": 0.019, "cells": 6}, "mean_bond_length_angstrom": {"mean": 1.45, "standard_error": 0.008, "cells": 6}, "formation_energy_ev_per_atom": {"mean": 0.247, "standard_error": 0.015, "cells": 6}, "pressure_gpa": {"mean": 4.39, "standard_error": 1.131, "cells": 6}, "reuss_lower_bound_on_youngs_modulus_gpa": 133.323, "neighbours": {"C": {"C": {"number": 2.82, "median_distance_angstrom": 1.45}, "H": {"number": 0.449, "median_distance_angstrom": 1.088}}, "H": {"C": {"number": 1.0, "median_distance_angstrom": 1.088}}}, "notes_on_the_results": {"remarks": ["Cell 1 gave no response to a field. Its gap in r²SCAN is under 0.25 eV, which is too narrow for a finite field.", "Cell 2 gave no response to a field. Its gap in r²SCAN is under 0.25 eV, which is too narrow for a finite field.", "Cell 3 gave no response to a field. Its gap in r²SCAN is under 0.25 eV, which is too narrow for a finite field.", "Cell 4 gave no response to a field. Its gap in r²SCAN is under 0.25 eV, which is too narrow for a finite field.", "HSE06's highest filled and lowest empty levels at Γ, which may be a defect's, lie 0.20, 0.28, 0.44, 0.36 eV apart in the cells. It puts the six levels on each side of the gap 0.50 eV further apart, on average, than r²SCAN does."]}, "run_times": ["melt and quenches on learned NEPs in LAMMPS, and an anneal on PET-MAD-S 1.6, 6 runs (129 atoms): 4,487 to 7,180 s each on 4 vCPUs (AMD EPYC, Intel Xeon).", "r²SCAN+rVV10 relaxation in VASP, 6 runs (129 atoms): 248 to 2,047 s each on 16 vCPUs (AMD EPYC, Intel Xeon).", "a step, with no result, 4 runs: 52 to 72 s each on 16 vCPUs (AMD EPYC, Intel Xeon).", "r²SCAN+rVV10 elastic constants in VASP, 6 runs (129 atoms): 552 to 1,976 s each on 16 vCPUs (AMD EPYC, Intel Xeon).", "HSE06 levels in VASP, 4 runs (129 atoms): 66 to 571 s each on 16 vCPUs (AMD EPYC, Intel Xeon).", "r²SCAN optical spectrum in VASP, 4 runs (129 atoms): 319 to 388 s each on 16 vCPUs (AMD EPYC, Intel Xeon)."]}